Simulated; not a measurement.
{"formula": "Ba6ThO8", "space_group": "Fm-3m", "property": "effective masses", "method": {"name": "r²SCAN without spin–orbit coupling or phonons, as the bare bands' conductivity masses, averaged over each edge's carriers at 300 K", "program": "The DFT code and BoltzTraP2 26.3.1", "known_error": "We have no test on the bands of thorium, whose masses depend strongly on the functional."}, "notes": ["The distance to the next band is the least at one k-point, among the states within 0.1 eV of the edge.", "In reality an actinide's 5f bands are much changed by spin–orbit coupling and by correlation, which are left out, so the figures for any edge that is made of them are only a rough guide.", "The remaining notes are on the crystal's structure and ground state.", "The gap in r²SCAN is typically 20 to 30% too narrow, by our tests.", "With spin–orbit coupling a gap in r²SCAN is usually too narrow, so it needn't be nearer the real one than the gap without."], "structure": {"cell": {"a": 10.99}, "sites": [["Ba", "24d", 0, 0.25, 0.25], ["Th", "4a", 0, 0, 0], ["O", "8c", 0.25, 0.25, 0.25], ["O", "24e", 0.2126, 0, 0]], "relaxed_in": "r²SCAN", "starting_structure": "a calculated one from the Alexandria database"}, "values": {"electron_mass_mₑ": 0.74, "electron_density_of_states_mass_mₑ": 1.7, "effective_density_of_conduction_states_at_300_K_per_cm3": 5.4e+19, "conduction_bottom_at": "Γ", "distance_to_the_next_conduction_band_eV": 0.0, "hole_mass_mₑ": 1.8, "hole_density_of_states_mass_mₑ": 4.2, "effective_density_of_valence_states_at_300_K_per_cm3": 2.2e+20, "valence_top_at": "Γ", "distance_to_the_next_valence_band_eV": 0.0}, "ground_state": {"method": "r²SCAN", "program": "dft", "energy_above_hull_meV_per_atom": 32, "magnetic_order": "none"}, "notes_on_the_results": {"notes": ["Three bands meet at the conduction bottom, to within 5 meV.", "Three bands meet at the valence top, to within 5 meV."]}, "run_times": {"this_property": ["r²SCAN single point with band energies, 2 runs (15 atoms, 3×3×3 k-mesh): 9 s (bands at 6 k-points) and 16 s (bands at 16 k-points) on 4 vCPUs (Intel Xeon).", "r²SCAN single point with band energies, 4 runs (15 atoms, 3×3×3 k-mesh): from 9 s (bands at 80 k-points) to 28 s (bands at 320 k-points) on 16 vCPUs, summing to 78 s.", "BoltzTraP2, band interpolation and Boltzmann transport (15 atoms, 12 bands, 156 irreducible k-points): 10 s on 4 vCPUs (AMD EPYC).", "Together these used 23 vCPU-minutes."]}}